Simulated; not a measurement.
{"formula": "Na2S2O6", "space_group": "P-31m", "property": "Bader charges", "method": {"name": "r²SCAN, with Bader's analysis of the density", "program": "our DFT code", "known_error": "In our tests on over 100 crystals, our DFT code's and VASP's mean charges of an element differed by 0.01 e in the median, and by about 0.3 e at most, in perchlorates, where our DFT code's match a calculation with all the electrons."}, "notes": ["A Bader charge is not an oxidation state: in a salt it's usually smaller, and in an alloy it also counts how the atoms share the space.", "Our own script averages the atoms' charges, and gives any maximum of the density on a bond between two like atoms of a non-metal or metalloid to those atoms.", "The remaining notes are on the crystal's structure and ground state.", "The gap in r²SCAN is typically 20 to 30% too narrow, by our tests."], "caution": "The crystal's structure or ground state is in some doubt; see the notes after the results.", "values": {"mean_charges_e": {"Na": 0.9, "S": 3.32, "O": -1.41}, "mean_basin_volumes_Å3": {"Na": 8.4, "S": 5.4, "O": 17.7}}, "structure": {"cell": {"a": 5.308, "c": 5.599}, "sites": [["Na", "2c", "1/3", "2/3", 0], ["S", "2e", 0, 0, 0.3071], ["O", "6k", 0.2662, 0, 0.2411]], "relaxed_in": "r²SCAN", "starting_structure": "a calculated one from the Alexandria database"}, "ground_state": {"method": "r²SCAN", "program": "our DFT code", "energy_above_hull_meV_per_atom": 61, "magnetic_order": "none"}, "notes_on_the_results": {"notes": ["The basins leave out 2% of the cell, where the density is under 0.001 electrons per bohr³.", "The remaining notes are on the crystal's structure and ground state.", "Learned potentials relaxed some other structures of this formula and put them higher, and DFT didn't calculate them, so one may still be lower."]}, "run_times": {"this_property": ["Our DFT code, r²SCAN single point with Bader charges (10 atoms, 7×7×7 k-mesh): 18 s on 4 vCPUs (Intel Xeon)."]}}